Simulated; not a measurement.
{"formula": "MgMo2O5", "space_group": "Cmcm", "property": "magnetic ground state among collinear orders", "method": {"name": "r²SCAN+U (U = 2.7 eV on Mo)", "program": "dft", "known_error": "On oxides and halides with a U in our tests, it told rightly whether a magnet has a net moment or is an antiferromagnet in 158 of 184, missed measured ordered moments by 0.3 μB on average, and gave an order to 10 of 11 that really have none. Its competing phases and elements may have used one too. Put on one zero, their energies agreed within 0.13 meV per atom in nine of ten, but about one magnetic run in fifty ended in another state."}, "notes": ["The moments are spins alone, and a site's is that within a sphere whose radius is about 0.4 of its atom's shortest bond. That holds only a third to three quarters of a 4d or 5d ion's spin.", "A label such as O1 counts that element's sites, in the structure's order.", "The gap in r²SCAN+U may be too narrow, but a U on Mo or W can also open a gap in a crystal that is really a metal."], "caution": "Some of these results are doubtful; see the notes after them.", "structure": {"cell": {"a": 3.812, "b": 10.216, "c": 10.335}, "sites": [["Mg", "4c", 0, 0.1883, 0.25], ["Mo", "8f", 0, 0.1332, 0.5689], ["O", "4c", 0, 0.7693, 0.25], ["O", "8f", 0, 0.0448, 0.1152], ["O", "8f", 0, 0.3113, 0.0607]], "relaxed_in": "r²SCAN+U (U = 2.7 eV on Mo)", "starting_structure": "a calculated one from the Alexandria database"}, "values": {"magnetic_order": "antiferromagnetic", "kind_of_order_is_decided_in_this_method": true, "net_moment_μB_per_formula_unit": 0.0, "site_moments_μB": {"Mo": [1.01, -1.01], "O1": [0.06, -0.06]}, "list_of_orders": [{"order": "the ground state's order (spins opposed in none of the Mo–Mo pairs at 3.07 Å, half at 3.37 Å, none at 3.74 Å and all at 3.82 Å)", "energy_meV_per_magnetic_atom": -28}, {"order": "spins opposed in none of the Mo–Mo pairs at 3.07 Å, half at 3.37 Å, all at 3.74 Å and all at 3.82 Å", "energy_meV_per_magnetic_atom": -23}, {"order": "spins opposed in all of the Mo–Mo pairs at 3.07 Å, half at 3.37 Å, none at 3.74 Å and all at 3.82 Å", "energy_meV_per_magnetic_atom": -12.1}, {"order": "spins opposed in all of the Mo–Mo pairs at 3.07 Å, half at 3.37 Å, all at 3.74 Å and all at 3.82 Å", "energy_meV_per_magnetic_atom": -7.2}, {"order": "parallel spins", "energy_meV_per_magnetic_atom": 0}]}, "ground_state": {"method": "r²SCAN+U", "program": "dft", "energy_above_hull_meV_per_atom": 95}, "notes_on_the_results": {"notes": ["By their coarse meshes of k-points, the list's energies can be several meV off.", "Spins are parallel out to 3.07 Å, and opposed in half of the Mo–Mo pairs at 3.37 Å and in none at 3.74 Å. The spins form (110) layers 0.9 to 2.6 Å apart, two up and two down. The pairs that O bridges at over 140° are Mo–O–Mo at 3.81 Å (147°), all opposed.", "This is the lowest state found from 14 collinear starts. The list's distances and energies, per Mo, are from rougher runs with fewer k-points, on the structure relaxed from parallel spins. With the two compared states relaxed and with the full k-points, this state lies 34 meV per Mo below parallel spins. The list leaves out further states, from +2.8 up.", "The electrons with a U may settle in several states, and this is the lowest that a search found in this cell.", "A U works against bonds between atoms of Mo or W, and favours moments in their place: in our tests with r²SCAN, it removed the pairs of MoO₂'s measured structure, and took the real La₂Mo₂O₇ from 9 to 67 meV per atom above the hull. Here such atoms have moments and lie near enough to bond, so those moments, the structure and any gap may be false, and the crystal may seem more stable than it is."]}}